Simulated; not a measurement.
{"formula": "VSe2", "space_group": "P-3m1", "property": "the electronic and static permittivities, Born charges and optical vibrations at Γ", "method": {"name": "the dielectric response, starting from the crystal as relaxed in PBE0", "program": "our DFT code", "as_run": ["Our DFT code calculated the response to a field and the vibrations at Γ by perturbation theory in PBE0, for the relaxed crystal, in its magnetic order. The force constants come from a coarser k-mesh than usual, on which soft polar vibrations come out too soft."], "in_general": "Perturbation theory gives the electronic permittivity and, except in most magnets, the Born charges. Where it can't take the ground state's functional, another stands in. Harmonic vibrations give the ions' part. Against measurements, r²SCAN's electronic permittivity was typically 5% off (HSE06's 2%), at worst 31% high or 66% low, and the top frequency 3%. Across 120 crystals, r²SCAN's static permittivity was typically 4% off below 20, and 21% above. Our DFT code gives the electrons' response and force constants. A repeat uses VASP. Our own scripts take slopes where runs give only forces or Berry phases, impose symmetry and sum rules, find the modes, and apply Gonze and Lee's formulas."}, "notes": ["Our DFT code calculated the response to a field and the vibrations at Γ by perturbation theory in PBE0, for the relaxed crystal, in its magnetic order. The force constants come from a coarser k-mesh than usual, on which soft polar vibrations come out too soft."], "caution": "Some of these results are doubtful; see the notes after them.", "structure": {"cell": {"a": 3.433, "c": 6.998}, "sites": [["V", "1a", 0, 0, 0], ["Se", "2d", "1/3", "2/3", 0.2153]], "relaxed_in": "PBE0", "starting_structure": "a calculated one from the Materials Project"}, "values": {"electronic_permittivity": null, "static_permittivity": null, "refractive_index": null, "birefringence": null, "lowest_optical_vibration_at_Γ_in_cm⁻¹": null, "highest_vibration_at_Γ_without_the_longitudinal_shift_in_cm⁻¹": null, "highest_vibration_at_Γ_with_the_longitudinal_shift_in_cm⁻¹": null}, "notes_on_the_results": {"notes": ["This tool's values are printed only as calculated, and are too unsure to count as results. The response to a field didn't converge with the k-points of our usual mesh, nor with those of a finer one.", "Electronic permittivity ε∞, with the ions held: 16.75 in the plane of a and b and 4.09 along c, with a mean of 12.53. Well below the gap and above the vibrations, the mean gives a refractive index of 3.540, and the birefringence is 2.071, with the lower index for a field along c.", "Born charges in e, as means over directions: V +1.61 (principal values +0.32, +2.25 and +2.25), Se −0.80 (principal values −1.13, −1.13 and −0.16).", "Static permittivity, with the ions free and the cell held: 20.0 in the plane of a and b and 4.10 along c, with a mean of 14.7. Of the 2.16 that the ions add to the mean, 2.15 comes from the vibration at 168 cm⁻¹ (kinetic energy 76% V and 24% Se). The polar vibrations' mean frequency, weighted by what each adds and taken over inverse squares, is 168 cm⁻¹.", "Optical vibrations at Γ, without the longitudinal shift, in cm⁻¹: 144 (×2), 168* (×2), 210, 342*. Those marked * are infrared-active. The lowest one's kinetic energy is 100% Se, and the highest one's 76% V and 24% Se. With the field that a long polar wave brings, the highest frequency in any direction is 343 cm⁻¹."], "on_the_method": {"caveats": ["This tool's values are printed only as calculated, and are too unsure to count as results."]}}, "run_times": {"this_calculation": ["Our DFT code, PBE0 DFPT Γ-point phonons with their ground state (3 atoms, 375 k-points, spin-polarised): 3.9 min on 32 vCPUs (AMD EPYC).", "Our DFT code, PBE0 single point (3 atoms, 196 k-points, spin-polarised): 12 s on 16 vCPUs (AMD EPYC).", "Our DFT code, PBE0 DFPT permittivity and Born charges with their ground state, 2 runs (3 atoms, spin-polarised): 6.6 min (196 k-points) and 9.9 min (500 k-points) on 32 vCPUs (AMD EPYC).", "Together these used 11 vCPU-hours."]}}